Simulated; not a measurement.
{"formula": "ZrTiN2", "space_group": "P4/mmm", "property": "barrier to an atom's migration", "of": {"atom": "N", "mechanism": "vacancy", "path": "the easiest"}, "method": {"name": "r²SCAN in a supercell, on paths from nudged elastic bands in the learned potential PET-MAD", "program": "Our DFT code, with UPET 0.3.1 and ASE 3.30 for the paths"}, "notes": ["The barrier is the least energy, above the lowest form of one isolated vacancy, at which the hops that were found join into an endless path. The energy to make the vacancy, its binding to other defects, and zero-point motion are left out.", "The supercell has 64 atoms and repeats every 8.9 Å, with the crystal's lattice held. The vacancy is neutral, since the crystal is a metal.", "The potential's own values and the size corrections come from structures that the learned potential PET-MAD relaxed and DFT didn't. The potential was trained on r²SCAN.", "Each energy has its own size correction, for the strain between the defect and its periodic copies, which the potential finds in a cell of 320 atoms.", "An element's sites are numbered in the order in which the structure lists them.", "Fixed settings of the search for hops, unless a run says otherwise: BFGS relaxes the defect's forms to 0.015 eV/Å or for 150 steps, whichever comes first. A band starts with 5 to 9 images between its ends, and has springs of 1 eV/Å² and the improved tangent. FIRE moves it to 0.3 eV/Å or for 25 steps, and then, with its top image climbing and looser limits for the others, to 0.04 eV/Å or for 80 steps. A band that passes a resting place is split there. A top image that hasn't settled is then moved on its own, by BFGS. A hop is given up if its ends relax to other places, if over 0.12 eV/Å is left on its top image, or if an atom jumps over 2.2 Å between images. In a larger cell BFGS relaxes each form and saddle to 0.01 eV/Å or for 110 steps, with a saddle kept from moving along its band. Any band still running 120 minutes into the search is stopped, and so is any relaxation at 180 minutes.", "Fixed settings of DFT's correction of a hop: it takes up to 10 quasi-Newton steps, which start from the potential's force constants and move no atom over 0.2 Å. They end once the next is predicted to change the energy by under 0.02 eV, or 0.06 after the last that is allowed, and that change is added. A saddle whose first forces reach 0.15 eV/Å (rms) is also tested by a step off it, if any step is left."], "caution": "Some of these results are doubtful; see the notes after them.", "structure": {"cell": {"a": 3.141, "c": 4.427}, "sites": [["Zr", "1a", 0, 0, 0], ["Ti", "1d", 0.5, 0.5, 0.5], ["N", "1b", 0, 0, 0.5], ["N", "1c", 0.5, 0.5, 0]], "relaxed_in": "r²SCAN", "starting_structure": "an ordered model of a disordered alloy, made by putting other elements into a structure from the Materials Project or the Crystallography Open Database and relaxing it with the learned potential PET-OMat"}, "values": {"barrier_eV": 1.44, "path_crosses_the_crystal": "in the ab plane", "hops_calculated_in_DFT": [{"between": "N1 and N1", "length_Å": 3.14, "direction": "along a", "saddle_above_the_lowest_form_eV": 1.44}], "neighbours_of_the_moving_atom": {"at_the_limiting_saddle": "2 Ti at 1.90 Å and 2 Zr at 2.35 Å", "nearest_other_atom_there": "N at 2.78 Å", "nearest_Ti_there_had_they_not_moved": "1.62 Å", "nearest_Ti_when_it_is_on_its_lattice_site": "4 at 2.22 Å"}, "size_correction_in_the_barrier_eV": -0.15, "by_the_learned_potential_alone": {"barrier_eV": 1.54, "energies_along_the_limiting_hop_without_size_correction_eV": [0.0, 0.33, 1.39, 1.69, 1.62, 1.69, 1.4, 0.35, 0.0], "limiting_hop_bows_by_Å": 0.0}}, "ground_state": {"method": "r²SCAN", "program": "our DFT code", "energy_above_hull_meV_per_atom": 87, "magnetic_order": "none"}, "repeats": [{"of": "a search for hops corrected by DFT", "report": ["Barrier for N by vacancies, with the same supercell, vacancy and saddle calculated again in VASP: 1.43 eV. The barrier includes the same −0.15 eV for the cell's size, from structures that the potential relaxed and DFT didn't.", "Only the lowest vacancy and the limiting saddle were repeated. The hops, and any correction for the cell's size, come from structures that the potential relaxed and DFT didn't."]}], "notes_on_the_results": {"notes": ["As the potential relaxes it, without DFT, the vacancy is lowest at N1. It is 0.17 eV higher at N2.", "In the potential, and before any correction for the cell's size, the limiting hop has a resting place on the way, 0.08 eV below the saddle.", "On the potential's vacancy and saddle, r²SCAN found forces of 0.13 eV/Å (rms). Relaxing them in r²SCAN moved atoms by up to 0.07 Å. That took 1 step for the vacancy and 1 step for the saddle.", "Joining hops into one network in all three directions takes 3.45 eV, by a calculation that rests partly on structures which only the potential relaxed.", "In the supercell the potential has 1.69 eV for the saddle that limits its own easiest path, and on the same structures, with no atom moved, a second potential, PET-OMat, has 1.47 eV.", "The search follows a limited number of forms and hops, and can miss a lower path. Of 7 candidate hops, 3 were followed to a saddle.", "The remaining notes are on the crystal's structure and ground state.", "Another structure of this formula, one from the Materials Project in space group R-3m, lies 27 meV per atom below the crystal."]}, "run_times": {"this_property": ["The learned potential PET-MAD, relaxations and nudged elastic bands for a vacancy's hops (63 atoms, at least 3 paths, minima and saddles relaxed again with 319 atoms): 2.4 min on 16 vCPUs (Intel Xeon).", "The learned potential PET-MAD, finite-difference Hessian to precondition DFT's steps, 2 runs (63 atoms): 56 to 62 s each on 4 vCPUs (AMD EPYC).", "Our DFT code, r²SCAN single point, 4 runs (63 atoms, 75 k-points): 16 to 48 s each on 16 vCPUs (AMD EPYC), summing to 2.1 min.", "Together these used 79 vCPU-minutes."]}}